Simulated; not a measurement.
{"formula": "AgBS2", "space_group": "C2/c", "property": "large polarons", "method": {"name": "r²SCAN+rVV10, by Fröhlich's model and Feynman's solution of it, from the band masses, the Born charges and the vibrations at Γ, with the response to a field in r²SCAN", "program": "dft", "known_error": "In our tests on six simple semiconductors and halides, the electrons' coupling lay within 20% of the value that follows from measurements in five (listed by Devreese, arXiv:cond-mat/0004497) and was half of it in CuCl (whose measured phonon we took from memory), and holes, edges of d or f bands and compounds of Pb, Bi or Po weren't tested."}, "notes": ["The remaining notes are on the crystal's structure and ground state.", "r²SCAN+rVV10 puts Cu's and Ag's filled d levels too high, so such a compound's gap is typically 0.6 to 1.1 eV too narrow, and can close."], "caution": "Some of these results are doubtful; see the notes after them.", "values": {"electron_frohlich_coupling": null, "electron_polaron_binding_meV": null, "electron_polaron_mass_m_e": null, "hole_frohlich_coupling": null, "hole_polaron_binding_meV": null, "hole_polaron_mass_m_e": null, "mean_longitudinal_polar_phonon_meV": null}, "structure": {"cell": {"a": 7.74, "b": 8.542, "c": 5.174, "beta": 120.53}, "sites": [["Ag", "4e", 0, 0.086, 0.25], ["B", "4e", 0, 0.4944, 0.25], ["S", "8f", 0.1495, 0.3806, 0.6196]], "relaxed_in": "r²SCAN+rVV10", "starting_structure": "a calculated one from the Alexandria database"}, "ground_state": {"method": "r²SCAN+rVV10", "program": "dft", "energy_above_hull_meV_per_atom": 58, "magnetic_order": "none"}, "notes_on_the_results": {"notes": ["A vibration at Γ is too near zero to tell whether the crystal would distort. It lies at 13i cm⁻¹, and its kinetic energy is 50% S and 41% Ag. The model can't be solved with that vibration. ε∞, which doesn't depend on the vibrations, is 5.93.", "The remaining notes are on the crystal's structure and ground state.", "The crystal's relaxation moved far from the starting structure.", "The crystal's strongest bonds, judged by their lengths, formed layers before its relaxation, and now form a three-dimensional network.", "The crystal lies 58 meV per atom above another structure of this formula, one from our own calculations in space group Ima2."]}, "run_times": {"this_property": ["r²SCAN+rVV10 finite-difference Γ-point phonons with their ground state (8 atoms, 96 k-points): 30 s on 16 vCPUs (AMD EPYC).", "r²SCAN DFPT permittivity and Born charges with their ground state (8 atoms, 96 k-points, further k-points of its own for the field's response): 18 s on 16 vCPUs (AMD EPYC).", "r²SCAN+rVV10 single point with band energies, 2 runs (8 atoms, 75 k-points, bands at 197 k-points): 6 to 7 s each on 16 vCPUs (AMD EPYC).", "r²SCAN+rVV10 single point with band energies, 2 runs (8 atoms, 75 k-points, bands at 1 k-point): 5 to 7 s each on 4 vCPUs (AMD EPYC).", "Together these used 17 vCPU-minutes."]}}